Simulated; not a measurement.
{"formula": "Y2Au4AlSi3", "space_group": "P-4m2", "property": "relaxed structure and formation energy", "method": {"name": "r²SCAN", "program": "our DFT code", "known_error": "On alloys and other crystals with few anions or none in our tests, it missed measured formation enthalpies by 0.05 eV per atom and volumes by 1.5% on average. Its competing phases and elements may have used any of our builds. Put on one zero, their energies agreed within 0.13 meV per atom in nine of ten, but about one magnetic run in fifty ended in another state."}, "notes": ["A learned potential took the relaxation's first steps, and DFT finished it. No distortion of lower symmetry was looked for, except any that an order of spins or orbitals brings, so the crystal may be unstable against one.", "The values with spin–orbit coupling rest on a further run, with no atom moved. All the others leave it out. In our tests on six compounds, our DFT code and VASP differed by 0.01 eV per atom on average in the coupling's effect on the formation energy.", "The hull is built from a list of measured and predicted phases of these elements, in the same method. Most of those were relaxed by a learned potential and then loosely by DFT, which in a few left the potential's cell as it was.", "In our tests the cohesive energies of 22 transition metals missed by 0.4 eV per atom on average, and a compound carries its elements' errors in proportion.", "The states at the Fermi level are averaged over about 0.1 eV.", "A label such as Au1 counts that element's sites, in the structure's order.", "The formation energy is relative to hcp Y (ferromagnetic in r²SCAN, unlike the real metal; the moments lower that metal by about 40 meV per Y atom), fcc Au, fcc Al and diamond Si.", "Our list of phases has no other structure of this formula, so none was compared."], "values": {"formation_energy_eV_per_atom": -0.661, "energy_above_hull_meV_per_atom": 12, "cohesive_energy_eV_per_atom": 4.61, "band_gap_eV": 0.0, "states_at_fermi_level_per_eV_per_atom": 0.23, "unenhanced_sommerfeld_coefficient_mJ_per_K2_per_mol_of_atoms": 0.55, "density_g_per_cm3": 9.62, "volume_Å3_per_atom": 18.58, "magnetic_order": "none", "formation_energy_with_spin_orbit_eV_per_atom": -0.697, "band_gap_with_spin_orbit_eV": 0.0, "states_at_fermi_level_with_spin_orbit_per_eV_per_atom": 0.24, "dimensions_of_bonding": 3, "is_polar": false, "nearest_neighbours_Å": {"Au–Si": 2.42, "Au–Al": 2.56, "Y–Si": 3.11}, "neighbours": {"Y": "6 Si (4 at 3.11 and 2 at 3.54 Å), 8 Au (4 at 3.23 and 4 at 3.28 Å) and 2 Al at 3.54 Å [1 more Si at 4.04 Å]", "Au1 and Au2": "4 Si at 2.56 Å, 4 Au at 2.93 Å and 4 Y at 3.28 Å", "Au3": "3 Si (1 at 2.42 and 2 at 2.56 Å), 2 Al at 2.56 Å and 4 Y at 3.23 Å", "Al": "4 Au at 2.56 Å, 4 Si at 2.93 Å and 4 Y at 3.54 Å [distorted cuboctahedron]", "Si1": "4 Au at 2.56 Å, 4 Al at 2.93 Å and 4 Y at 3.54 Å [distorted cuboctahedron]", "Si2": "5 Au (1 at 2.42 and 4 at 2.56 Å) and 4 Y at 3.11 Å"}, "lowest_mixture_of_other_formulas": [{"formula": "Y3Au4Si4", "space_group": "Immm", "share_of_atoms": 0.607, "formation_energy_eV_per_atom": -0.793, "structure_is_from": "OQMD"}, {"formula": "Y2Au9Al3", "space_group": "C2/c", "share_of_atoms": 0.241, "formation_energy_eV_per_atom": -0.651, "structure_is_from": "Alexandria"}, {"formula": "Si", "share_of_atoms": 0.079}, {"formula": "AuAl2", "space_group": "Fm-3m", "share_of_atoms": 0.072, "formation_energy_eV_per_atom": -0.483, "structure_is_from": "the Materials Project"}], "energy_above_that_mixture_meV_per_atom": 12}, "structure": {"cell": {"a": 4.14, "c": 10.84}, "sites": [["Y", "2g", 0, 0.5, 0.2347], ["Au", "1a", 0, 0, 0], ["Au", "1b", 0.5, 0.5, 0], ["Au", "2g", 0, 0.5, 0.6389], ["Al", "1c", 0.5, 0.5, 0.5], ["Si", "1d", 0, 0, 0.5], ["Si", "2g", 0, 0.5, 0.8618]], "relaxed_in": "r²SCAN", "before_relaxation": {"source": "a calculated one from the Alexandria database", "space_group": "P-4m2", "cell": {"a": 4.146, "c": 11.047}, "sites": [["Y", "2g", 0, 0.5, 0.2319], ["Au", "1a", 0, 0, 0], ["Au", "1b", 0.5, 0.5, 0], ["Au", "2g", 0, 0.5, 0.6405], ["Al", "1c", 0.5, 0.5, 0.5], ["Si", "1d", 0, 0, 0.5], ["Si", "2g", 0, 0.5, 0.8606]]}}, "notes_on_the_results": {"notes": ["No lower state came from starting with parallel spins."]}, "run_times": {"relaxation_and_ground_state": ["The learned potential PET-MAD, first guess at the structure, which DFT may not use (10 atoms): 11 s on 4 vCPUs (AMD EPYC).", "Our DFT code, r²SCAN single point, 5 runs (10 atoms): from 11 s (196 k-points, light settings) to 20 s (486 k-points) on 4 vCPUs (AMD EPYC), summing to 78 s.", "Our DFT code, r²SCAN relaxation (10 atoms, 196 k-points, 7 steps): 27 s on 4 vCPUs (AMD EPYC).", "Our DFT code, r²SCAN relaxation (10 atoms, 486 k-points, 4 steps): 12 s on 16 vCPUs (AMD EPYC).", "Our DFT code, r²SCAN single point with band energies (10 atoms, 256 k-points, bands at 126 k-points): 11 s on 16 vCPUs (AMD EPYC).", "Our DFT code, r²SCAN single point with density of states (10 atoms, 147 k-points, 1,176-point k-mesh for the density of states): 18 s on 4 vCPUs (AMD EPYC).", "Our DFT code, r²SCAN+SOC single point with density of states (10 atoms, 147 k-points, 1,176-point k-mesh for the density of states): 30 s on 16 vCPUs (AMD EPYC).", "Together these used 23 vCPU-minutes."]}}